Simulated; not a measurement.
{"formula": "Ag12GaAl6", "space_group": "R-3", "property": "orbital make-up of the electronic states", "method": {"name": "r²SCAN, with Löwdin's projections of the states", "program": "our DFT code", "known_error": "In our tests on 61 crystals, our DFT code and VASP agreed within 0.05 eV on a centre and 1 point on a share nine times in ten, but another choice of orbitals often changes a share by 10 to 60% of itself, and typically moves a centre by 0.1 eV, or by 0.3 for an early metal's d and 0.7 for a metal's p."}, "notes": ["Our DFT code projects the states on free atoms' orbitals, made orthogonal by Löwdin's method, and our own script averages over energy, so counts and shares are approximate.", "A shell's centre is the mean energy of the middle 80% of its filled states, over all its element's atoms, and its marks are the means around their 10% and 90% points. Its count includes its share of the bonds, so a formally empty shell has one too.", "Energies are from the Fermi level, and states are counted down to −12 eV, or −17 for Ga 4s, Ga 4p and Al 3p. A shell may have gaps between its marks, so its centre is a mean and needn't be a level. Weight in a distant band can pull a mark far out, and the centre too.", "Densities of states are of both spins, and are converged to about 5%, except beside narrow peaks and in dips. Those at the Fermi level are averaged over about 0.1 eV, so beside a steep edge they take in its tail.", "The rest of the states lies in shells that aren't named, such as most elements' outer s, or in no orbital, as between the atoms. Most metals' empty p shells aren't projected on, so their neighbours' counts and shares take in part of that weight."], "structure": {"cell": {"a": 12.45, "c": 7.009}, "sites": [["Ag", "18f", 0.0115, 0.1392, 0.666], ["Ag", "18f", 0.066, 0.563, 0.6707], ["Ga", "3a", 0, 0, 0], ["Al", "18f", 0.0328, 0.2781, 0.3309]], "relaxed_in": "r²SCAN", "starting_structure": "a calculated one from the Alexandria database"}, "values": {"filled_shells": {"Ag 4d": {"electrons_per_atom": 9.8, "centre_eV": -5.6, "lower_mark_eV": -6.8, "upper_mark_eV": -4.2}, "Ga 4s": {"electrons_per_atom": 1.5, "centre_eV": -6.42, "lower_mark_eV": -8.8, "upper_mark_eV": -1.4}, "Ga 4p": {"electrons_per_atom": 2.6, "centre_eV": -3.41, "lower_mark_eV": -6.9, "upper_mark_eV": -0.5}, "Al 3p": {"electrons_per_atom": 2.6, "centre_eV": -3.93, "lower_mark_eV": -7.7, "upper_mark_eV": -0.7}}, "states_at_the_fermi_level_per_eV_per_atom": 0.27, "mean_states_per_eV_per_atom_in_ranges_from_the_fermi_level": {"−1.5 to 0 eV": 0.27, "−0.3 to 0 eV": 0.25, "0 to 0.3 eV": 0.27, "0 to 1.5 eV": 0.29}, "shares_at_the_fermi_level_percent": {"Al 3p": 39, "Ag 4d": 13, "Ga 4p": 11, "Ga 4s": 3, "the rest": 34}, "states_at_the_fermi_level_per_eV_per_atom_of_its_element": {"Ag 4d": 0.054, "Ga 4s": 0.16, "Ga 4p": 0.58, "Al 3p": 0.33}}, "ground_state": {"method": "r²SCAN", "program": "our DFT code", "energy_above_hull_meV_per_atom": 44, "magnetic_order": "none"}, "notes_on_the_results": {"notes": ["Within 1.5 eV of the Fermi level the density of states, per eV and atom and averaged over about 0.1 eV, is highest (0.34) at +0.65 eV. Within 1.5 eV of the Fermi level it is lowest (0.25) at −0.15 eV."]}, "run_times": {"this_property": ["Our DFT code, r²SCAN single point with density of states (19 atoms, 6×6×6 k-mesh, 11×11×11 k-mesh for the density of states): 80 s on 16 vCPUs (Intel Xeon)."]}}